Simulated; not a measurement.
{"formula": "Ba3ZnTa2O9", "space_group": "P-3m1", "property": "Seebeck coefficient against doping and temperature", "of": {"carriers": "holes"}, "method": {"name": "Boltzmann equation at a constant relaxation time, on HSE06's bands with spin–orbit coupling", "program": "The DFT code and BoltzTraP2 26.3.1", "known_error": "In our only tests with gaps over 1 eV in r²SCAN, on three oxides and TiCoSb, whose gaps reach 2.2 eV, it fell short of all 14 measured coefficients, typically by a third. Our tests had bands that were fitted to HSE06's levels at fewer k-points."}, "notes": ["Each mass is that of one parabolic band with as many holes and the same conductivity or Seebeck coefficient.", "The values without an axis are for grains of all orientations side by side.", "While one sign of carrier conducts, the coefficient depends on how the relaxation time changes with energy, and not on its length. The second set of values has scattering in proportion to the density of states, which in doped crystals missed measurements by more, nearly always falling short, and sometimes had the wrong sign.", "Doping only moves the Fermi level in the static crystal's bands, which is crude at 10²¹ per cm³. Phonon drag and polarons are left out, and whether the crystal can be so doped or so heated isn't calculated.", "The remaining notes are on the crystal's structure and ground state.", "In a wide-gap oxide of Ti, V, Nb, Ta, Mo or W, the gap in r²SCAN is typically 0 to 15% below the measured edge of absorption, by our tests.", "With spin–orbit coupling a gap in r²SCAN is usually too narrow, so it needn't be nearer the real one than the gap without."], "caution": "Some of these results are doubtful; see the notes after them.", "structure": {"cell": {"a": 5.784, "c": 7.115}, "sites": [["Ba", "1a", 0, 0, 0], ["Ba", "2d", "1/3", "2/3", 0.3384], ["Zn", "1b", 0, 0, 0.5], ["Ta", "2d", "1/3", "2/3", 0.8245], ["O", "3e", 0.5, 0, 0], ["O", "6i", 0.1724, 0.8276, 0.6765]], "relaxed_in": "r²SCAN", "starting_structure": "a calculated one from the Materials Project"}, "values": {"net_doping_per_cm3": [1e+18, 1e+19, 1e+20, 1e+21], "seebeck_coefficient_microvolt_per_K": {"300 K": [753, 555, 359, 176], "600 K": [829, 631, 433, 237], "900 K": [862, 664, 465, 267]}, "seebeck_coefficient_with_scattering_by_density_of_states_microvolt_per_K": {"300 K": [681, 483, 290, 127], "600 K": [785, 587, 389, 200], "900 K": [830, 632, 434, 238]}, "seebeck_coefficient_by_axis_microvolt_per_K": {"a": {"300 K": [754, 556, 360, 176], "600 K": [829, 631, 433, 236], "900 K": [862, 664, 466, 268]}, "c": {"300 K": [750, 552, 356, 175], "600 K": [830, 631, 433, 238], "900 K": [862, 663, 465, 266]}}, "conductivity_over_relaxation_time_1e18_per_ohm_m_s": {"300 K": [0.014, 0.14, 1.4, 13], "600 K": [0.012, 0.12, 1.2, 11], "900 K": [0.0098, 0.098, 0.98, 9.5]}, "conductivity_over_relaxation_time_by_axis_1e18_per_ohm_m_s": {"a": {"300 K": [0.014, 0.14, 1.4, 14], "600 K": [0.012, 0.12, 1.2, 12], "900 K": [0.01, 0.1, 1.0, 10]}, "c": {"300 K": [0.012, 0.12, 1.2, 11], "600 K": [0.01, 0.1, 1.0, 9.9], "900 K": [0.0086, 0.086, 0.86, 8.3]}}, "fermi_level_below_the_valence_band_top_eV": {"300 K": [-0.15, -0.09, -0.03, 0.04], "600 K": [-0.37, -0.25, -0.13, -0.01], "900 K": [-0.61, -0.43, -0.25, -0.07]}, "conductivity_mass_in_electron_masses": {"300 K": [2.1, 2.1, 2.1, 2.2], "600 K": [2.4, 2.4, 2.4, 2.5], "900 K": [2.9, 2.9, 2.9, 3.0]}, "seebeck_mass_in_electron_masses": {"300 K": [7.5, 7.5, 7.5, 7.7], "600 K": [6.7, 6.7, 6.7, 6.6], "900 K": [5.8, 5.8, 5.8, 5.6]}, "highest_power_factor_over_relaxation_time_1e10_W_per_m_K2_s": {"300 K": 40, "600 K": 63, "900 K": 68}, "doping_at_that_power_factor_per_cm3": {"300 K": 1e+21, "600 K": 1e+21, "900 K": 1e+21}, "seebeck_coefficient_at_that_power_factor_microvolt_per_K": {"300 K": 176, "600 K": 237, "900 K": 267}, "gap_of_these_bands_eV": 4.92}, "ground_state": {"method": "r²SCAN", "program": "dft", "energy_above_hull_meV_per_atom": 0, "magnetic_order": "none"}, "notes_on_the_results": {"notes": ["HSE06's levels were calculated at every k-point. A rough fit to them, from r²SCAN's bands, served only to choose the first of those k-points.", "The bands have a gap of 4.92 eV, against a gap of 3.87 eV in r²SCAN with spin–orbit coupling.", "Within 0.3 eV of their top, the valence bands have maxima at A (one valley, shared by 3 bands), at A (one valley, 0.03 eV lower), at a point near k = (0.26, 0, 0.12) (6 valleys, 0.10 eV lower), at A (one valley, 0.21 eV lower) and further off at other points. Here k is in the reciprocal axes of the conventional cell. Valleys with a barrier of under 15 meV between them count as one. Where two bands cross, the interpolation can make the crossing look like a valley.", "The sums count the calculated bands' states within 1.2 eV of the band edges, with BoltzTraP2's limit on the Fermi function's argument (fd._FD_XMAX) set to 60. For the second set, our script finds the mean squared velocity at each energy in bins of 0.005 meV, on up to eight randomly shifted k-meshes.", "BoltzTraP2 interpolated the bands from 113 k-points that symmetry leaves distinct, and misses further points near the edges by about 3 meV. As a check, the sums were repeated with those further points in the interpolation, with other random shifts. That changes the given tables of Seebeck coefficients and conductivities by 1% or less, with a coefficient's size taken as at least 86 μV/K and at most 500.", "The highest power factor is sought among the dopings of 10¹⁷ to 10²¹ per cm³ that give the coefficient the carriers' own sign, and leave the Fermi level within 0.5 eV of the gap. At 300, 600 and 900 K it is still rising at one of those limits."]}, "run_times": {"this_property": ["r²SCAN+SOC single point with band energies, 5 runs (15 atoms, 4×4×4 k-mesh): from 10 s (bands at 6 k-points) to 28 s (bands at 67 k-points) on 16 vCPUs (AMD EPYC), summing to 98 s.", "Gaussian-process model of a hybrid's correction to the bands, 4 runs: 2 s each on 4 vCPUs (AMD EPYC), summing to 8 s.", "HSE06+SOC single point with band energies, 3 runs (15 atoms, 18 k-points, light settings): from 73 s (bands at 12 k-points) to 1.8 min (bands at 18 k-points) on 16 vCPUs (AMD EPYC), summing to 4.5 min.", "HSE06+SOC single point with band energies, 2 runs (15 atoms, 18 k-points, light settings): 14 min (bands at 85 k-points) and 15 min (bands at 84 k-points) on 16 vCPUs (Intel Xeon).", "BoltzTraP2, band interpolation and Boltzmann transport, 2 runs (15 atoms, 15 bands): 42 s (149 irreducible k-points) and 44 s (113 irreducible k-points) on 4 vCPUs (Intel Xeon).", "BoltzTraP2, band interpolation and search for valleys (15 atoms, 15 bands, 113 irreducible k-points): 3 s on 4 vCPUs (Intel Xeon).", "Together these used 9.6 vCPU-hours."]}}